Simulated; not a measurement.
{"film": "amorphous Ga–Zn oxide (Ga:Zn = 1:2)", "defect": "one added H", "series": "Added H atoms in amorphous Ga–Zn oxide (Ga:Zn = 1:2), from site to site", "method": "Plane-wave PAW DFT in our DFT code, at the one k-point (¼, ¼, ¼) and at the film's own fixed lattice. r²SCAN found the structures, with the middle of a smooth cutoff at 330 eV in the searches and then at 540 eV. HSE06, DD-PBE0 and HISS are single points at those structures, at 510 eV. DD-PBE0 has 1/ε∞ = 0.302 of exact exchange, by the film's calculated ε∞, and HISS is a double range-separated hybrid. An even number of electrons was relaxed without spin, and then tested for a lower magnetic state in r²SCAN, but in the hybrids only at saddles with a narrow gap. \"HSE06, relaxed\" is no single point, but has each structure converged again in HSE06. At each charge DFT relaxed starting structures about the site, and for a full shell that stayed there a learned potential proposed more. The lowest form at the site was taken, which needn't be the lowest in the cell. Where hops were searched, it then settled, step by step, into any lower minimum that it reaches with its electrons kept, either over less than 0.2 eV or, if that minimum is no hop away, by a way no higher than its lowest hop. Values are for the settled form unless they say otherwise. H was searched throughout one sphere, of radius 3.5 Å about an O, so its forms lie at different places. At +1 it's a hydroxyl. At −1 it was searched as H⁻ on metal, and separately as a hydroxyl beside two electrons that metals trap within 4.2 Å of the H, and a level takes the lower of those in each method unless it says otherwise. That second search mostly began by drawing two metals together as the O between them made way. It had no learned potential, hops or settling, so how fast its form arises is unknown, and charge 0 wasn't started from it. A hop moves an O or H by over 1.5 Å to another site, or changes what an H is bonded to. It keeps any trapped electrons at every minimum and saddle on its way, and in r²SCAN has a barrier back of at least 0.15 eV. Its barrier is r²SCAN's highest saddle over the start, with no zero-point energy or correction for images. Where it has several, those within 0.1 eV of that one were tested too, and some lower ones, as where its prefactor is large. Its rate adds the waiting time over any of them that lengthens the wait by a quarter or more in some method. An untested one may still be the slowest. A rate is along that one way, and counts no time in any minimum but the start. A hop's end may fall further. A single hop may be undone, so these aren't the activation energies of diffusion. Climbing-image nudged elastic bands (NEBs) ran towards the likeliest neighbouring minima. A saddle was sought at each hump, and any that converged was relaxed down both sides, until saddles, or NEBs with no hump, joined the two ends, or a few rounds had run. The lowest hops found are given, with each sort of end in turn. Rates are from harmonic transition-state theory with quantum modes and no thermal expansion, times Skodje and Truhlar's tunnelling factor for a parabolic barrier. A prefactor is one saddle's rate divided by exp(−barrier/kT), so it includes the zero-point energy, which the barrier leaves out. Every method's rate has r²SCAN's prefactor, in which any other mode within 15 cm⁻¹ of zero counts as 15. The modes are the whole cell's, at the lower cutoff. Structures and charges are r²SCAN's. In, Ga and Zn count as bonded to O within 2.65, 2.35 and 2.5 Å, and to H within 2.45, 2.2 and 2.25. A bond to O is broken or made if it passes that by 0.15 Å on both sides. Coordinates are in Å from the O, the vacant site, the H or the middle of two H.", "film's_making": "The film is modelled by 7 cubic, periodic and stoichiometric cells of 156 atoms, with no surface and no hydrogen of their own. A learned potential cooled each from a melt, at 30 K/ps from 1,900 to 700 K, at no pressure. Most compositions were cooled more slowly, but those like this one then tend to crystallise. 1 more of this film's cells was dropped for beginning to crystallise. r²SCAN relaxed the cells to zero pressure, though a cube keeps a shear stress of about 1 GPa, and aged them: it put a vacancy (neutral, and +2) or a proton at each O, or a hydride beside each metal atom, relaxed, undid that and relaxed again, and kept any form that was over 0.04 eV lower with no O–O or metal–metal bond. A wider search can still find lower ones. A sputtered or ALD film isn't made so, and its structure may differ.", "known_errors": "At 34 sites r²SCAN's search was repeated with twice the effort and another seed. Of their 50 lowest barriers, 37 stayed within 0.05 eV. The rest moved by a median of 24%, and three several-fold, mostly as the defect began in another form. At the full cutoff and with opposite finite differences, 12 hops' r²SCAN prefactors moved by 0.08 of a decade (root mean square; 20%), but the harmonic approximation itself wasn't tested. Converged again in cells eight times as large, in r²SCAN at the lower cutoff, 61 barriers moved by 0.10 eV (root mean square; 12% of their mean), and most where the defect rearranges the film widely. Nine more had saddles whose filled level lay over r²SCAN's conduction edge or within 0.3 eV of it, and at least four of those ionised. Even with their electrons kept at the defect, the nine fell by 25% on average (17% in HSE06 at those structures), and two by over 75%. At the same structures, 31 r²SCAN barriers differed in VASP by 0.05 eV (root mean square; 6%). Against the RPA at the same structures, 36 barriers of defects with H were on average 12% lower in r²SCAN, and 7 to 8% in HSE06 and DD-PBE0, while HISS's scattered by 12%. For 24 of bare vacancies, the root mean square difference was 5% in HSE06 and DD-PBE0, 10% in r²SCAN and 14% in HISS. ", "lab_check": "We found no measurement of single hops in a film, or of H⁻'s, so only H⁺'s long-range diffusion was tested. For H⁺ in crystalline In₂O₃, HSE06's diffusivity at 450 °C was 6 times the measured one, within our bar of 30 times, but its activation energy was 44% (0.21 eV) too high, which misses our bar of 25%. In amorphous InGaZnO₄, HSE06's diffusivity (a geometric mean of eight cells) was off from four measured ones by a factor of 12 (from the logarithms' root mean square), within the bar of 30, being about 12 times too low at 100 °C and 19 times too high at 400. Its activation energy was 54% (0.44 eV) over the slope through those four, which misses the bar of 25%, and the other methods' were 46 to 68% over. The search was widened after the first comparison, in which HSE06 had a factor of 14 and 61%. The four are from one study, by way of a later paper's figure, of films rich in H whose ratio we took to be 1:1:1, and don't lie on one line: deuterium's slope up to 200 °C is 0.89 eV, and H's from 300 °C is 1.29. In crystalline ZnO, where we set no bar as measured slopes disagree, HSE06's diffusivity at 300 °C was about 85 times two measured ones, which traps may lower. Models of films' anneals and transistors' drift that were built on like calculations have missed their tests against measurements.", "cell": {"atoms": "Ga24 Zn48 O84", "side_Å": 12.61, "film's_density_g/cm³": 5.14}, "site": "cell 3, site 124, an O that was chosen at random, apart from its cell's others", "charges": [{"charge": "+1", "start": {"hydrogen_is": "a hydroxyl", "hydrogen": [{"nearest_O_Å": 0.979, "next_O_Å": 1.85, "between_those_O_Å": 2.81, "nearest_O's_metals": "Ga at 1.90 Å (4 O), Ga at 2.24 Å (5 O), Zn at 2.28 Å (4 O)", "Bader_charge_e": 0.6}]}, "search": "18 relaxations at neighbouring places, 36 NEBs and 48 saddles, after pooling with another search in this cell", "hops": [{"hop": "the proton moves to another O", "saddles_on_the_way": 2, "at_the_highest": "a rearrangement on the way", "H_moves_Å": [1.67], "film's_change": {"furthest_move": "Zn by 1.36 Å", "move_over_0.5_Å": "4 Zn and 8 O", "bonds_broken": "8 Zn–O", "bonds_made": "7 Zn–O"}, "saddle": {"its_unstable_mode_moves_most": "Zn", "hydrogen": [{"nearest_O_Å": 1.01, "next_O_Å": 1.65, "between_those_O_Å": 2.6, "nearest_O's_metals": "Zn at 1.95 Å (3 O), Zn at 2.09 Å (4 O), Zn at 2.15 Å (5 O)", "Bader_charge_e": 0.62}], "moving_O's_metals": "Ga at 1.84 Å (4 O), Zn at 1.92 Å (4 O), Zn at 2.06 Å (4 O)", "atoms_within_3.5_Å_of_the_moving_O_xyz": "O 0.00 0.00 0.00; Ga -0.47 1.78 0.11; Zn 0.96 -0.75 -1.49; Zn 1.01 -0.69 1.65; O 1.00 2.43 -0.74; O -0.59 -0.42 2.71; Zn 2.39 1.49 0.24; Zn -2.20 -0.88 1.70; O 1.04 -2.53 1.10; O -0.47 -2.00 -2.13; Ga -2.15 -1.54 -1.49; O -2.22 -2.16 0.27; O -2.16 2.29 -0.42; O 2.68 0.30 1.74; O -0.66 2.60 1.82; O 0.87 0.49 -3.15; O -2.53 0.01 -2.35", "imaginary_wavenumber_cm⁻¹": 48}, "end": {"hydrogen_is": "a hydroxyl", "hydrogen": [{"nearest_O_Å": 0.997, "next_O_Å": 1.72, "between_those_O_Å": 2.63, "nearest_O's_metals": "Zn at 1.94 Å (4 O), Zn at 2.09 Å (4 O), Zn at 2.13 Å (5 O)", "Bader_charge_e": 0.62}]}, "end_over_the_start_eV": {"r²SCAN": 0.4, "HSE06": 0.41, "DD-PBE0": 0.37, "HISS": 0.27}, "barrier_eV": {"r²SCAN": 0.58, "HSE06": 0.57, "DD-PBE0": 0.56, "HISS": 0.52, "HSE06, relaxed": 0.58}, "barrier's_range_across_methods": {"eV": 0.06, "percent_of_their_mean": 11}, "repeats": [{"method": "Exact exchange with RPA correlation in our DFT code, on r²SCAN's orbitals, with a screening cutoff of 200 eV and at the same k-point and structures. The program warns of so coarse a mesh, but in one InGaZnO₄ cell a 2×2×2 one moved a level and two barriers by under 0.01 eV (about 1% of a barrier).", "barrier_eV": 0.65}], "zero-point_change_eV": 0.01, "rates": {"100 °C": {"prefactor_THz": 11.0, "log10_of_the_rate_per_second": {"r²SCAN": 5.2, "HSE06": 5.3, "DD-PBE0": 5.5, "HISS": 6.0, "HSE06, relaxed": 5.2}, "range_in_decades": 0.8, "H's_rate_over_D's": 1.2}, "250 °C": {"prefactor_THz": 11.0, "log10_of_the_rate_per_second": {"r²SCAN": 7.5, "HSE06": 7.5, "DD-PBE0": 7.7, "HISS": 8.1, "HSE06, relaxed": 7.5}, "range_in_decades": 0.6, "H's_rate_over_D's": 1.1}, "400 °C": {"prefactor_THz": 11.0, "log10_of_the_rate_per_second": {"r²SCAN": 8.7, "HSE06": 8.7, "DD-PBE0": 8.8, "HISS": 9.2, "HSE06, relaxed": 8.7}, "range_in_decades": 0.5, "H's_rate_over_D's": 1.1}}, "notes": ["At the end, relaxing in HSE06 led to another structure, with a move of 0.9 Å, so that has no value."]}, {"hop": "the proton moves to another O", "saddles_on_the_way": 2, "at_the_highest": "a rearrangement on the way", "H_moves_Å": [1.99], "film's_change": {"furthest_move": "Zn by 1.45 Å", "move_over_0.5_Å": "3 Zn and 1 O", "bonds_broken": "5 Zn–O", "bonds_made": "5 Zn–O"}, "saddle": {"its_unstable_mode_moves_most": "Zn", "hydrogen": [{"nearest_O_Å": 0.971, "next_O_Å": 2.5, "between_those_O_Å": 3.07, "nearest_O's_metals": "Ga at 1.94 Å (4 O), Zn at 2.11 Å (3 O), Zn at 2.30 Å (4 O)", "Bader_charge_e": 0.59}], "atoms_within_3.5_Å_of_the_moving_H_xyz": "H 0.00 0.00 0.00; O -0.03 -0.96 0.12; Ga 0.33 -1.84 -1.57; O 0.33 1.43 2.02; Zn -1.96 -0.90 1.36; Zn 0.85 -1.37 1.99; O 0.13 1.07 -2.43; Zn 2.75 0.29 -0.60; O 2.00 -1.07 -1.90; Ga 0.87 2.71 0.82; Zn -2.32 1.94 -0.09; O -2.52 0.62 -1.58; O -2.39 0.97 1.64; O 2.35 2.12 -0.18; O -0.68 3.11 -0.20; O -0.95 -1.73 2.69", "imaginary_wavenumber_cm⁻¹": 74}, "end": {"hydrogen_is": "a hydroxyl", "hydrogen": [{"nearest_O_Å": 0.976, "next_O_Å": 2.2, "between_those_O_Å": 3.02, "nearest_O's_metals": "Ga at 1.92 Å (4 O), Zn at 2.18 Å (4 O), Zn at 2.37 Å (4 O)", "Bader_charge_e": 0.59}]}, "end_over_the_start_eV": {"r²SCAN": 0.22, "HSE06": 0.19, "DD-PBE0": 0.16, "HISS": 0.09, "HSE06, relaxed": 0.18}, "barrier_eV": {"r²SCAN": 0.64, "HSE06": 0.67, "DD-PBE0": 0.67, "HISS": 0.68, "HSE06, relaxed": 0.68}, "barrier's_range_across_methods": {"eV": 0.05, "percent_of_their_mean": 7}, "zero-point_change_eV": 0.01, "rates": {"100 °C": {"prefactor_THz": 3.5, "log10_of_the_rate_per_second": {"r²SCAN": 3.9, "HSE06": 3.4, "DD-PBE0": 3.5, "HISS": 3.3, "HSE06, relaxed": 3.4}, "range_in_decades": 0.6, "H's_rate_over_D's": 1.0}, "250 °C": {"prefactor_THz": 3.8, "log10_of_the_rate_per_second": {"r²SCAN": 6.4, "HSE06": 6.1, "DD-PBE0": 6.1, "HISS": 6.0, "HSE06, relaxed": 6.0}, "range_in_decades": 0.4, "H's_rate_over_D's": 1.0}, "400 °C": {"prefactor_THz": 4.0, "log10_of_the_rate_per_second": {"r²SCAN": 7.8, "HSE06": 7.6, "DD-PBE0": 7.6, "HISS": 7.5, "HSE06, relaxed": 7.5}, "range_in_decades": 0.3, "H's_rate_over_D's": 1.0}}}, {"hop": "the proton moves to another O", "saddles_on_the_way": 1, "H_moves_Å": [1.91], "film's_change": {"furthest_move": "Zn by 1.49 Å", "move_over_0.5_Å": "5 Zn, 3 O and 1 Ga", "bonds_broken": "1 Ga–O and 6 Zn–O", "bonds_made": "5 Zn–O"}, "saddle": {"its_unstable_mode_moves_most": "H", "hydrogen": [{"nearest_O_Å": 1.041, "next_O_Å": 1.48, "between_those_O_Å": 2.49, "nearest_O's_metals": "Ga at 1.94 Å (4 O), Ga at 2.08 Å (4 O), Zn at 2.26 Å (4 O)", "Bader_charge_e": 0.61}], "atoms_within_3.5_Å_of_the_moving_H_xyz": "H 0.00 0.00 0.00; O 0.92 0.29 0.40; O -1.44 -0.31 -0.13; Ga -0.31 1.00 1.92; Zn -0.94 -2.17 -0.48; Ga 1.66 1.57 -0.85; Zn -1.51 0.76 -1.77; Zn 1.54 -1.88 0.53; O 1.09 -1.99 -1.38; O 0.14 1.96 -1.86; O -0.12 -2.82 1.11; O 0.31 2.67 1.55; Zn -2.87 -0.21 1.30; O -2.08 1.55 1.87; O 0.22 -0.08 3.27", "imaginary_wavenumber_cm⁻¹": 57}, "end": {"hydrogen_is": "a hydroxyl", "hydrogen": [{"nearest_O_Å": 0.997, "next_O_Å": 1.61, "between_those_O_Å": 2.61, "nearest_O's_metals": "Zn at 2.03 Å (4 O), Zn at 2.06 Å (4 O), Zn at 2.10 Å (5 O)", "Bader_charge_e": 0.6}]}, "end_over_the_start_eV": {"r²SCAN": 0.36, "HSE06": 0.26, "DD-PBE0": 0.22, "HISS": 0.09, "HSE06, relaxed": 0.26}, "barrier_eV": {"r²SCAN": 0.72, "HSE06": 0.67, "DD-PBE0": 0.66, "HISS": 0.59, "HSE06, relaxed": 0.68}, "barrier's_range_across_methods": {"eV": 0.13, "percent_of_their_mean": 20}, "zero-point_change_eV": 0.0, "rates": {"100 °C": {"prefactor_THz": 4.2, "log10_of_the_rate_per_second": {"r²SCAN": 2.9, "HSE06": 3.5, "DD-PBE0": 3.7, "HISS": 4.6, "HSE06, relaxed": 3.5}, "range_in_decades": 1.8, "H's_rate_over_D's": 1.4}, "250 °C": {"prefactor_THz": 3.9, "log10_of_the_rate_per_second": {"r²SCAN": 5.6, "HSE06": 6.1, "DD-PBE0": 6.2, "HISS": 6.9, "HSE06, relaxed": 6.1}, "range_in_decades": 1.3, "H's_rate_over_D's": 1.3}, "400 °C": {"prefactor_THz": 3.5, "log10_of_the_rate_per_second": {"r²SCAN": 7.1, "HSE06": 7.5, "DD-PBE0": 7.6, "HISS": 8.1, "HSE06, relaxed": 7.5}, "range_in_decades": 1.0, "H's_rate_over_D's": 1.3}}}]}, {"charge": "−1", "start": {"hydrogen_is": "H on metal", "hydrogen": [{"nearest_O_Å": 2.582, "its_metals": "Zn at 1.60 Å (3 O), Zn at 1.67 Å (3 O)", "Bader_charge_e": -0.41}]}, "search": "22 relaxations at neighbouring places, 21 NEBs and 24 saddles", "ionising": "It can give electrons to the conduction band, as it becomes a hydroxyl. In r²SCAN the lowest such way found has its top 1.56 eV over the start. That is only an upper bound, and has no rate, since the band lies well over its true edge at this k-point.", "hops": [{"hop": "from H on metal to a hydroxyl", "saddles_on_the_way": 1, "H_moves_Å": [1.34], "film's_change": {"furthest_move": "O by 0.69 Å", "move_over_0.5_Å": "1 O"}, "saddle": {"its_unstable_mode_moves_most": "H", "hydrogen": [{"nearest_O_Å": 1.438, "next_O_Å": 2.66, "between_those_O_Å": 3.02, "nearest_O's_metals": "Ga at 1.80 Å (4 O), Zn at 1.92 Å (4 O)", "its_metals": "Zn at 1.75 Å (3 O), Zn at 1.82 Å (3 O)", "Bader_charge_e": -0.02}], "atoms_within_3.5_Å_of_the_moving_H_xyz": "H 0.00 0.00 0.00; O -1.20 -0.38 -0.69; Zn 0.31 0.17 1.71; Zn 1.70 0.60 -0.28; Ga -0.31 -1.22 -2.00; Zn -2.36 -0.28 0.84; O 1.39 -0.40 -2.23; O -1.38 -0.87 2.36; O -0.19 2.20 1.87; O 0.08 -2.96 -1.32; O 1.78 2.66 -0.50; Ga 0.33 3.32 0.48; O -0.48 1.74 -2.87", "imaginary_wavenumber_cm⁻¹": 992}, "end": {"hydrogen_is": "a hydroxyl", "hydrogen": [{"nearest_O_Å": 0.997, "next_O_Å": 2.75, "between_those_O_Å": 3.05, "nearest_O's_metals": "Ga at 1.87 Å (4 O), Zn at 2.04 Å (4 O)", "Bader_charge_e": 0.49}], "trapped_electrons": {"of_the_highest_filled_level": "Zn with 3 O has 20% (and gains 0.54 e), Zn with 3 O has 19% (and gains 0.48 e)", "closest_of_those_metals": "Zn–Zn at 2.39 Å, against 2.84 in the perfect film"}}, "end_over_the_start_eV": {"r²SCAN": 0.31, "HSE06": 0.26, "DD-PBE0": 0.3, "HISS": 0.37, "HSE06, relaxed": 0.25}, "barrier_eV": {"r²SCAN": 0.75, "HSE06": 0.78, "DD-PBE0": 0.83, "HISS": 0.89, "HSE06, relaxed": 0.78}, "barrier's_range_across_methods": {"eV": 0.14, "percent_of_their_mean": 17}, "repeats": [{"method": "Exact exchange with RPA correlation in our DFT code, on r²SCAN's orbitals, with a screening cutoff of 200 eV and at the same k-point and structures. The program warns of so coarse a mesh, but in one InGaZnO₄ cell a 2×2×2 one moved a level and two barriers by under 0.01 eV (about 1% of a barrier).", "barrier_eV": 0.96}], "zero-point_change_eV": -0.07, "rates": {"100 °C": {"prefactor_THz": 66.0, "log10_of_the_rate_per_second": {"r²SCAN": 3.7, "HSE06": 3.2, "DD-PBE0": 2.6, "HISS": 1.8, "HSE06, relaxed": 3.2}, "range_in_decades": 1.9, "H's_rate_over_D's": 2.9}, "250 °C": {"prefactor_THz": 31.0, "log10_of_the_rate_per_second": {"r²SCAN": 6.2, "HSE06": 5.9, "DD-PBE0": 5.5, "HISS": 4.9, "HSE06, relaxed": 5.9}, "range_in_decades": 1.3, "H's_rate_over_D's": 2.0}, "400 °C": {"prefactor_THz": 22.0, "log10_of_the_rate_per_second": {"r²SCAN": 7.7, "HSE06": 7.5, "DD-PBE0": 7.2, "HISS": 6.7, "HSE06, relaxed": 7.5}, "range_in_decades": 1.0, "H's_rate_over_D's": 1.7}}, "notes": ["At the end, in r²SCAN, the highest filled level lies over the conduction edge or within 0.3 eV of it, so in a larger cell the band may take its electrons."]}, {"hop": "H moves among the metals", "saddles_on_the_way": 1, "H_moves_Å": [3.9], "film's_change": {"furthest_move": "O by 1.77 Å", "move_over_0.5_Å": "3 O and 1 Zn", "bonds_broken": "3 Zn–O", "bonds_made": "4 Zn–O"}, "saddle": {"its_unstable_mode_moves_most": "H", "hydrogen": [{"nearest_O_Å": 2.385, "its_metals": "Ga at 1.66 Å (4 O)", "Bader_charge_e": -0.44}], "atoms_within_3.5_Å_of_the_moving_H_xyz": "H 0.00 0.00 0.00; Ga 1.00 -1.21 -0.57; Zn -2.29 0.07 0.20; O -1.43 0.03 1.91; O 0.86 -0.21 -2.24; Zn -0.84 0.71 -2.22; Zn 0.61 -0.41 2.38; O 1.13 -1.95 1.29; O 1.20 2.42 0.56; O -0.18 -2.60 -0.96; O -2.87 -0.12 -1.75; O -2.70 2.10 0.23; O 2.83 -1.70 -1.02; O -0.78 2.65 -2.08; Zn -0.36 -3.32 0.94", "imaginary_wavenumber_cm⁻¹": 267}, "end": {"hydrogen_is": "H on metal", "hydrogen": [{"nearest_O_Å": 2.445, "its_metals": "Ga at 1.72 Å (4 O), Zn at 1.74 Å (5 O)", "Bader_charge_e": -0.45}]}, "end_over_the_start_eV": {"r²SCAN": 0.69, "HSE06": 0.72, "DD-PBE0": 0.71, "HISS": 0.72, "HSE06, relaxed": 0.72}, "barrier_eV": {"r²SCAN": 1.29, "HSE06": 1.31, "DD-PBE0": 1.33, "HISS": 1.44, "HSE06, relaxed": 1.32}, "barrier's_range_across_methods": {"eV": 0.14, "percent_of_their_mean": 11}, "zero-point_change_eV": -0.07, "rates": {"100 °C": {"prefactor_THz": 440.0, "log10_of_the_rate_per_second": {"r²SCAN": -2.8, "HSE06": -3.1, "DD-PBE0": -3.3, "HISS": -4.8, "HSE06, relaxed": -3.1}, "range_in_decades": 1.9, "H's_rate_over_D's": 1.5}, "250 °C": {"prefactor_THz": 310.0, "log10_of_the_rate_per_second": {"r²SCAN": 2.0, "HSE06": 1.9, "DD-PBE0": 1.7, "HISS": 0.7, "HSE06, relaxed": 1.8}, "range_in_decades": 1.4, "H's_rate_over_D's": 1.4}, "400 °C": {"prefactor_THz": 270.0, "log10_of_the_rate_per_second": {"r²SCAN": 4.7, "HSE06": 4.6, "DD-PBE0": 4.5, "HISS": 3.7, "HSE06, relaxed": 4.6}, "range_in_decades": 1.1, "H's_rate_over_D's": 1.3}}}]}], "note_on_the_runs": "A run of rough relaxations has up to four, with the time of all and the steps of the longest.", "run_times": ["rough r²SCAN relaxations of a search, in our DFT code, 11 runs (157 atoms): 121 to 2,057 s each on 4 vCPUs (AMD EPYC, Intel Xeon).", "rough r²SCAN bands, with their saddles and descents, in our DFT code, 57 runs (157 atoms): 151 to 6,962 s each on 4 vCPUs (AMD EPYC, Intel Xeon).", "a rough r²SCAN saddle and its descents, in our DFT code, 3 runs (157 atoms): 424 to 691 s each on 4 vCPUs (AMD EPYC 9755, Intel Xeon).", "r²SCAN saddle search and single point, in our DFT code, 6 runs (157 atoms): 223 to 1,132 s each on 8 vCPUs (AMD EPYC, AMD EPYC 9755, Intel Xeon).", "single points in HSE06, DD-PBE0, HISS, with the search for lower states, in our DFT code, 10 runs (157 atoms): 37 to 73 s each on one H100.", "HSE06 saddle search and single point, in our DFT code, 5 runs (157 atoms): 22 to 31 s each on one H100.", "r²SCAN relaxation and single point, in our DFT code, 5 runs (157 atoms): 191 to 400 s each on 8 vCPUs (AMD EPYC, AMD EPYC 9755, Intel Xeon).", "HSE06 relaxation and single point, in our DFT code, 5 runs (157 atoms): 20 to 37 s each on one H100.", "the whole cell's rough r²SCAN force constants, by finite differences, in our DFT code, 9 runs (157 atoms): 149 to 195 s each on one H100.", "single point with r²SCAN, then the RPA, in our DFT code, 4 runs (157 atoms): 80 to 94 s each on one H100.", "single points in r²SCAN, HSE06, DD-PBE0, HISS, with the search for lower states, in our DFT code, 4 runs (157 atoms): 39 to 43 s each on one H100."]}